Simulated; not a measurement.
{"formula": "CuN3", "space_group": "I4_1/amd", "property": "point defect", "of": {"defect": "Cu vacancy"}, "method": {"name": "r²SCAN+rVV10 supercell at one k-point, searched from several starting structures in PBEsol, corrected for its size, and set against HSE06's band edges", "program": "VASP 6.6.1, with our DFT code for the band edges and the permittivity, and pydefect 0.10.1 for the correction", "known_error": "This sort of defect wasn't checked systematically, but donors' levels deeper than 0.1 eV were 0.4 eV from measured ones on average, and anion vacancies' 0.6 eV; formation energies were 0.5 eV off for Schottky and Frenkel pairs, nearly all in halides, and a like calculation of neutral oxygen vacancies was 0.8 eV off."}, "notes": ["Charges from +3 to −1 were calculated, in a supercell of 64 atoms whose images lie 9.8 Å apart. There, at one mean-value k-point, away from Γ, VASP relaxed nine defect structures with PBEsol, and then, with r²SCAN+rVV10, the best at each charge that the defect held. A relaxation stops, often at its first step in the second functional, once it is predicted to gain under 4 meV more in the first or 8 meV in the second, and that gain is counted. One that runs out of steps may have up to 50 meV left. The size correction (after Kumagai and Oba) uses a static permittivity taken as 76 to over 200 by axis. In our DFT code's perturbation theory with r²SCAN a polar vibration is imaginary, at 95i cm⁻¹, so the crystal has no static permittivity of its own, and that vibration is taken as real and very soft.", "The remaining notes are on the crystal's structure and ground state.", "r²SCAN makes azides too stable beside N₂. So an azide can seem stable though the real one would release energy by giving off N₂."], "caution": "Some of these results are doubtful; see the notes after them.", "structure": {"origin_choice": 2, "cell": {"a": 7.915, "c": 5.811}, "sites": [["Cu", "8c", 0, 0, 0], ["N", "8d", 0, 0, 0.5], ["N", "16h", 0, 0.0653, 0.6824]], "relaxed_in": "r²SCAN+rVV10", "starting_structure": "a calculated one from the Materials Project"}, "values": {"stable_charges": null, "transition_levels": null, "formation_energy_with_fermi_level_at_valence_band_top_eV": null, "formation_energy_with_fermi_level_in_mid_gap_eV": null}, "ground_state": {"method": "r²SCAN+rVV10", "program": "our DFT code", "energy_above_hull_meV_per_atom": 598, "magnetic_order": "none"}, "notes_on_the_results": {"notes": ["By its imaginary polar vibration the perfect crystal would distort at 0 K, and these numbers are for the undistorted form.", "The band edges are HSE06's, by our DFT code, 2.0 eV apart. Aligned by the mean electrostatic potential, HSE06's valence-band top lies 0.66 eV below r²SCAN+rVV10's, and its conduction-band bottom 0.28 eV above r²SCAN+rVV10's, whose gap is 1.10 eV with the supercell's settings. Unless it is said below, a deep level stays put while those edges move, so its depth changes by that edge's shift.", "The defect's levels aren't settled, since at a charge of +3, +1 and −1 the whole cell rearranged. Started from the same rearrangement, the perfect supercell falls by 4.68 eV in PBEsol, so at the search's rough settings the crystal itself isn't stable.", "These further numbers aren't settled. A state at a charge of −1 isn't counted, since the whole cell rearranged. r²SCAN+rVV10 has only that state, and so no level. The formation energy in mid-gap is then −3.69 eV, under the conditions of growth that favour the defect most.", "The remaining notes are on the crystal's structure and ground state.", "The crystal's relaxation began in space group I4_1/a with 16 atoms in the primitive cell, and ended within 0.03 Å of the higher symmetry of space group I4_1/amd.", "The crystal's strongest bonds, judged by their lengths, formed chains before its relaxation, and now form a three-dimensional network.", "At its size, the gap in r²SCAN+rVV10 is typically 20 to 40% too narrow, by our tests, and can be under half the real one."]}, "run_times": {"this_property": ["Our DFT code, r²SCAN single point, 2 runs (16 atoms): 5 s (45 k-points) and 14 s (256 k-points) on 4 vCPUs (Intel Xeon).", "Our DFT code, r²SCAN single point with band energies, 3 runs (16 atoms): from 4 s (45 k-points, bands at 3 k-points) to 13 s (45 k-points, bands at 60 k-points) on 4 vCPUs, summing to 26 s.", "Our DFT code, HSE06 single point with band energies (16 atoms, 5×5×5 k-mesh, bands at 1 k-point): 46 s on 16 vCPUs (AMD EPYC).", "Our DFT code, r²SCAN DFPT Γ-point phonons, permittivity and Born charges with their ground state (16 atoms, 160 k-points, further k-points of its own for the field's response): 67 s on 16 vCPUs (AMD EPYC).", "pydefect, finite-size charge corrections, 12 runs: 1 to 3 s each on 4 vCPUs, summing to 30 s.", "Its runs, timed or not, include those on the perfect crystal, and any on an element, but not those behind its hull of competing phases."]}}